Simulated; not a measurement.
{"formula": "Rb2Li2CaBr6", "space_group": "C2/m", "property": "effective masses", "method": {"name": "r²SCAN+rVV10 without spin–orbit coupling or phonons, as the bare bands' conductivity masses, averaged over each edge's carriers at 300 K", "program": "The DFT code and BoltzTraP2 26.3.1", "known_error": "In our tests against HSE06 with spin–orbit coupling, r²SCAN's mean masses were 8% off for the electrons of 12 semiconductors and 13% off for the holes of nine, which were mostly too light."}, "notes": ["A carrier's mass is the harmonic mean over directions.", "The distance to the next band is the least at one k-point, among the states within 0.1 eV of the edge.", "Coordinates of k are in the reciprocal axes of the conventional cell.", "The remaining notes are on the crystal's structure and ground state.", "The gap of a halide in r²SCAN+rVV10 is typically 25 to 35% too narrow, by our tests."], "values": {"electron_mass_mₑ": 0.39, "electron_masses_by_direction_mₑ": {"at 3° from the normal to the ab plane": 0.36, "at 3° from a": 0.4, "along b": 0.42}, "electron_density_of_states_mass_mₑ": 0.39, "effective_density_of_conduction_states_at_300_K_per_cm3": 6e+18, "conduction_bottom_at": "Γ", "distance_to_the_next_conduction_band_eV": 0.96, "hole_mass_mₑ": 2.3, "hole_masses_by_direction_mₑ": {"along b": 1.4, "at 12° from c": 1.9, "at 12° from the normal to the bc plane": 22}, "hole_density_of_states_mass_mₑ": 4.3, "effective_density_of_valence_states_at_300_K_per_cm3": 2.2e+20, "valence_top_at": "zone-boundary point k = (1, 0, 0)", "distance_to_the_next_valence_band_eV": 0.05}, "structure": {"cell": {"a": 13.336, "b": 7.774, "c": 7.962, "beta": 117.51}, "sites": [["Rb", "4i", 0.2183, 0, 0.6799], ["Li", "4i", 0.4375, 0, 0.25], ["Ca", "2a", 0, 0, 0], ["Br", "4i", 0.2379, 0, 0.1209], ["Br", "8j", 0.051, 0.2485, 0.2971]], "relaxed_in": "r²SCAN+rVV10", "starting_structure": "a calculated one from the Alexandria database"}, "ground_state": {"method": "r²SCAN+rVV10", "program": "dft", "energy_above_hull_meV_per_atom": 71, "magnetic_order": "none"}, "run_times": {"this_property": ["r²SCAN+rVV10 single point with band energies, 5 runs (11 atoms, 3×3×3 k-mesh): from 6 s (bands at 50 k-points) to 15 s (bands at 320 k-points) on 16 vCPUs (Intel Xeon), summing to 62 s.", "BoltzTraP2, band interpolation and Boltzmann transport (11 atoms, 7 bands, 437 irreducible k-points): 7 s on 4 vCPUs (AMD EPYC).", "Together these used 17 vCPU-minutes."]}}